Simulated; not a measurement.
{"formula": "Np2O2IBr", "space_group": "P4mm", "property": "magnetic ordering temperature, exchange couplings and magnons", "method": {"name": "r²SCAN linear response, with a classical Monte Carlo", "program": "The DFT code and UppASD 6.0.2", "known_error": "Our tests had too few crystals with such spins to give its error."}, "notes": ["These values belong to the calculated collinear order, which may well not be the real one, and another order would have others.", "The spins are turned slightly, with all the electrons free to relax, and the energy is mapped on E = −Σ J e·e over pairs of unit vectors, so a positive J favours parallel spins.", "The response is on a k-mesh of 72 points, with 132 empty bands and a smearing of 0.05 eV.", "The Curie–Weiss temperature is much rougher than an ordering temperature, and can have the wrong sign where couplings compete.", "With the same couplings, quantum spins S would have mean-field and Curie–Weiss temperatures (S + 1)/S times as large as these classical ones.", "An element's sites are numbered as they come in the structure.", "The remaining notes are on the crystal's structure and ground state.", "A partly filled 5f shell has several states in r²SCAN, and a calculation can end in one that is up to 0.1 eV per atom above the lowest, with another gap and another ranking of the magnetic orders.", "The ground state's moments on neptunium are the spins alone, without the orbital moments that spin–orbit coupling brings. The real moments on neptunium, and their order, may be quite different, or they may vanish.", "r²SCAN puts the filled 5f levels of neptunium too high and the empty ones too low, so the real gap may be much wider than r²SCAN's, as it was by 1.5 to 2 eV in our tests of three dioxides.", "r²SCAN+rVV10 can choose the wrong magnetic order, or give one to a crystal that really has none."], "caution": "Some of these results are doubtful; see the notes after them.", "values": {"curie_temperature_K": null}, "structure": {"cell": {"a": 4.024, "c": 8.408}, "sites": [["Np", "1a", 0, 0, 0], ["Np", "1b", 0.5, 0.5, 0.2895], ["O", "2c", 0.5, 0, 0.1466], ["I", "1a", 0, 0, 0.5064], ["Br", "1b", 0.5, 0.5, 0.8245]], "relaxed_in": "r²SCAN+rVV10", "starting_structure": "a calculated one from the Open Quantum Materials Database"}, "ground_state": {"method": "r²SCAN+rVV10", "program": "dft", "energy_above_hull_meV_per_atom": 0, "magnetic_order": "ferromagnetic", "kind_of_order_is_decided_in_this_method": false}, "notes_on_the_results": {"notes": ["Because of the f moments of Np, none of the figures below is given as a value.", "In this calculation it is an insulator. Its spins are Np1 4.00 and Np2 4.00 μB, with what they induce around them. Spin–orbit coupling is left out, and the functional describes the f moments of Np badly, so what follows may be far from the truth.", "The chief couplings in meV, each with the first atom's number of such neighbours: Np1–Np2 +0.75 (4 at 3.74 Å), +0.06 (4 at 6.62 Å); Np1–Np1 +1.56 (2 at 4.02 Å), +0.02 (2 at 4.02 Å), +0.54 (4 at 5.69 Å); Np2–Np2 −0.87 (2 at 4.02 Å), +0.35 (2 at 4.02 Å), +0.46 (4 at 5.69 Å).", "All of one atom's couplings add up to: Np1 +8.95, Np2 +4.38 meV. The model fades them out between 7 and 14 Å, and each sum is of the faded ones, though the chief couplings are given whole. Pairs that the crystal's symmetry relates have different couplings in this order, which no Heisenberg model on a rigid lattice would give. The couplings are therefore averaged for all but the magnons, and then add up to: Np1 +8.95, Np2 +4.38 meV.", "In the model this order is stable against every small turn, so no spiral, canting or other order lies lower.", "In a classical Monte Carlo (UppASD) it orders at 21 K, against 28 K in mean field. The Curie–Weiss temperature is +26 K for these classical spins.", "Magnons, by UppASD's linear spin-wave theory without anisotropy: their band is 7.1 meV wide, and the stiffness D of ħω = Dq² is 11 meV Å², the geometric mean of three principal values that run from 6.0 to 22. That is an exchange stiffness A of 0.25 pJ/m.", "In our tests this response put near neighbours' couplings up to about 4 meV too far in favour of the order that it started from. With couplings as weak as these, that can decide whether the order is stable, and raise its temperature and its magnons' energies and speeds.", "The remaining notes are on the crystal's structure and ground state.", "A distortion to a lower symmetry strains the crystal by up to 0.2% and shifts atoms by up to 0.03 Å, which is averaged out in the structure that is given."]}, "run_times": {"this_property": ["r²SCAN single point (12 atoms, 60 k-points, spin-polarised, light settings): 2.6 min on 4 vCPUs (Intel Xeon).", "r²SCAN single point with exchange couplings (12 atoms, 72 k-points, spin-polarised): 2.2 min on 16 vCPUs (AMD EPYC).", "UppASD, classical Heisenberg Monte Carlo temperature scan with the model's ground state and spin waves (4 spins and 316 couplings per cell, supercells of some thousands of spins): 29 s on 16 vCPUs (AMD EPYC).", "Together these used 53 vCPU-minutes."]}}